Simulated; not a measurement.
{"formula": "Pu2ClF4", "space_group": "R-3m", "property": "relaxed structure and formation energy", "method": {"name": "r²SCAN+U (U = 1 eV on Pu)", "program": "dft", "known_error": "On 18 oxides and halides of Np and Pu in our tests, each left out of the fit of its elements' energies, it missed measured formation enthalpies by 0.04 eV per atom on average, but, partly against estimated enthalpies, it put some halides 0.05 to 0.27 too low."}, "notes": ["A learned potential took the relaxation's first steps, and DFT finished it. No distortion of lower symmetry was looked for, except any that an order of spins or orbitals brings, so the crystal may be unstable against one.", "The values with spin–orbit coupling rest on a further run, with no atom moved and the spins started along c. All the others leave it out.", "The hull is built from a list of measured and predicted phases of these elements, in the same method. Most of those were relaxed by a learned potential and then loosely by DFT, which in a few left the potential's cell as it was.", "The energies of the metals with a U, and of O₂, F₂ and Cl₂, each have a shift that is fitted to measured formation enthalpies.", "The density takes Pu's mass number as 244.", "A label such as F1 counts that element's sites, in the structure's order.", "The formation energy is relative to Pu's fitted energy, Cl₂'s fitted energy and F₂'s fitted energy.", "Our list of phases has no other structure of this formula, so none was compared.", "The moments on plutonium are the spins alone, without the orbital moment, which opposes the spin and is usually as large or larger. The real moments on plutonium, and their order, may be quite different, and in many such metals they vanish. With five 5f electrons plutonium's real moment is about 1 μB at most, and with six it is zero, so a larger spin here doesn't mean a larger real moment.", "Plutonium has no stable isotope, so this crystal is radioactive.", "The formation energy isn't corrected for spin–orbit coupling.", "r²SCAN+U can choose the wrong magnetic order, or give one to a crystal that really has none."], "caution": "Some of these results are doubtful; see the notes after them.", "values": {"formation_energy_eV_per_atom": -3.724, "energy_above_hull_meV_per_atom": 0, "band_gap_eV": 0.0, "states_at_fermi_level_per_eV_per_atom": 1.05, "unenhanced_sommerfeld_coefficient_mJ_per_K2_per_mol_of_atoms": 2.47, "density_g_per_cm3": 8.59, "volume_Å3_per_atom": 16.56, "magnetic_order": "ferromagnetic", "kind_of_order_is_decided_in_this_method": false, "net_moment_μB_per_formula_unit": 11.0, "band_gap_with_spin_orbit_eV": 0.0, "states_at_fermi_level_with_spin_orbit_per_eV_per_atom": 1.19, "dimensions_of_bonding": 3, "is_polar": false, "nearest_neighbours_Å": {"Pu–F": 2.41, "Cl–F": 3.14}, "neighbours": {"Pu": "7 F (4 at 2.41 and 3 at 2.61 Å) and 3 Cl at 3.22 Å", "Cl": "8 F (6 at 3.14 and 2 at 3.16 Å) and 6 Pu at 3.22 Å", "F1": "4 Pu (1 at 2.41 and 3 at 2.61 Å)", "F2": "3 Pu at 2.41 Å"}, "lowest_mixture_of_other_formulas": [{"formula": "PuF3", "space_group": "P6_3cm", "share_of_atoms": 0.762, "formation_energy_eV_per_atom": -4.229, "structure_is_by_analogy": true}, {"formula": "Pu2Cl5", "space_group": "C2/c", "share_of_atoms": 0.2, "formation_energy_eV_per_atom": -2.451, "structure_is_from": "OQMD"}, {"formula": "Pu", "share_of_atoms": 0.038}], "energy_above_that_mixture_meV_per_atom": -11}, "structure": {"cell": {"a": 4.163, "c": 23.161}, "sites": [["Pu", "6c", 0, 0, 0.2405], ["Cl", "3a", 0, 0, 0], ["F", "6c", 0, 0, 0.1364], ["F", "6c", 0, 0, 0.4206]], "relaxed_in": "r²SCAN+U (U = 1 eV on Pu)", "before_relaxation": {"source": "a calculated one from the Alexandria database", "space_group": "R-3m", "cell": {"a": 4.18, "c": 23.328}, "sites": [["Pu", "6c", 0, 0, 0.2409], ["Cl", "3a", 0, 0, 0], ["F", "6c", 0, 0, 0.1373], ["F", "6c", 0, 0, 0.4199]]}}, "notes_on_the_results": {"notes": ["The states at the Fermi level are averaged over about 0.1 eV. Its bands overlap so little that this average may be what gives it most of them, so they and the Sommerfeld coefficient are only rough.", "Through its 3 Cl and 7 F, Pu shares faces with 6 Pu, edges with 6 Pu, and corners with 3 Pu.", "The relaxed crystal is itself among the listed phases, one from Alexandria.", "The lowest calculated mixture of competing phases rests on the fitted energy of Pu, with which that metal's compounds can be off by 1 eV for each of its atoms. Alloys and other metal-rich compounds of Pu are left out in r²SCAN+U, and one of them might lower the mixture.", "The magnetic order is undecided, since the lowest states are too close to rank with confidence.", "In its magnetic order, a distortion strains the crystal by up to 0.9% and shifts atoms by up to 0.05 Å, which is averaged out in the structure that is given. Before that averaging, Pu has 7 F at 2.40 to 2.63 Å.", "Occupations of the f shells' natural orbitals, out of 1 for each spin, with U = 1 eV on Pu: Pu, majority 1.00 × 2, 0.99 × 2, 0.98, 0.51, 0.04 and minority 0.03, 0.01 × 6. These 5f orbitals are found without spin–orbit coupling, which would mix them, so the real states are combinations of them.", "The electrons with a U may settle in several states, and this is the lowest that a search found in this cell.", "Any gap is under 0.05 eV, as the valence and conduction bands touch or nearly do. They are at most 0.01 eV apart.", "The crystal comes out as a metal with its U, which suits insulators: a U favours moments, and an order of charges or orbitals that would open a gap can be missed."]}, "run_times": {"relaxation_and_ground_state": ["The learned potential PET-OMat, first guess at the structure, which DFT may not use (7 atoms): 7 s on 4 vCPUs (Intel Xeon).", "r²SCAN+U single point, 14 runs (spin-polarised): from 13 s (7 atoms, 42 k-points, light settings) to 7.8 min (14 atoms, 384 k-points) on 4 vCPUs, summing to 23 min.", "r²SCAN+U single point, 10 runs (14 atoms, 128 k-points, spin-polarised, light settings): 11 to 30 s each on 16 vCPUs, summing to 3.7 min.", "r²SCAN+U search for the lowest filling of the orbitals, 3 runs (7 atoms, spin-polarised, light settings): from 27 s (24 k-points) to 62 s (25 k-points) on 4 vCPUs (Intel Xeon), summing to 2.0 min.", "r²SCAN+U relaxation, 2 runs (7 atoms, spin-polarised): 11 min (392 k-points, 7 steps) and 12 min (324 k-points, 12 steps) on 4 vCPUs (Intel Xeon).", "r²SCAN+U relaxation (7 atoms, 324 k-points, spin-polarised, 8 steps): 27 s on one H100 GPU.", "r²SCAN+U relaxation (7 atoms, 768 k-points, spin-polarised, 2 steps): 2.0 min on 16 vCPUs (AMD EPYC).", "r²SCAN+U single point with band energies, 2 runs (7 atoms, 768 k-points, spin-polarised): 2.1 min (bands at 21 k-points) and 6.0 min (bands at 502 k-points) on 4 vCPUs (Intel Xeon).", "r²SCAN+U single point with density of states (7 atoms, 192 k-points, 1,536-point k-mesh for the density of states, spin-polarised): 2.8 min on 4 vCPUs (Intel Xeon Platinum 8375C).", "r²SCAN+U+SOC single point with density of states (7 atoms, 192 k-points, 1,536-point k-mesh for the density of states): 87 s on 16 vCPUs (AMD EPYC).", "Together these used 5.8 vCPU-hours and 27 s of an H100."]}}